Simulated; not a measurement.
{"formula": "WMo2", "space_group": "Cmcm", "property": "orbital make-up of the electronic states", "method": {"name": "r²SCAN, with Löwdin's projections of the states", "program": "our DFT code", "known_error": "In our tests on 61 crystals, our DFT code and VASP agreed within 0.05 eV on a centre and 1 point on a share nine times in ten, but another choice of orbitals often changes a share by 10 to 60% of itself, and typically moves a centre by 0.1 eV, or by 0.3 for an early metal's d and 0.7 for a metal's p."}, "notes": ["Our DFT code projects the states on free atoms' orbitals, made orthogonal by Löwdin's method, and our own script averages over energy, so counts and shares are approximate.", "A shell's centre is the mean energy of the middle 80% of its filled states, over all its element's atoms, and its marks are the means around their 10% and 90% points. Its count includes its share of the bonds, so a formally empty shell has one too.", "Energies are from the Fermi level, and states are counted down to −17 eV. A shell may have gaps between its marks, so its centre is a mean and needn't be a level. Weight in a distant band can pull a mark far out, and the centre too.", "Densities of states are of both spins, and are converged to about 5%, except beside narrow peaks and in dips. Those at the Fermi level are averaged over about 0.1 eV, so beside a steep edge they take in its tail.", "The rest of the states lies in shells that aren't named, such as most elements' outer s, or in no orbital, as between the atoms. Most metals' empty p shells aren't projected on, so their neighbours' counts and shares take in part of that weight.", "These states are calculated without spin–orbit coupling, which would split W 5d."], "values": {"filled_shells": {"W 5d": {"electrons_per_atom": 4.8, "centre_eV": -3.09, "lower_mark_eV": -5.0, "upper_mark_eV": -1.2}, "Mo 4d": {"electrons_per_atom": 5.2, "centre_eV": -3.06, "lower_mark_eV": -5.0, "upper_mark_eV": -1.2}}, "states_at_the_fermi_level_per_eV_per_atom": 0.53, "mean_states_per_eV_per_atom_in_ranges_from_the_fermi_level": {"−1.5 to 0 eV": 0.52, "−0.3 to 0 eV": 0.46, "0 to 0.3 eV": 0.57, "0 to 1.5 eV": 0.87}, "shares_at_the_fermi_level_percent": {"Mo 4d": 60, "W 5d": 26, "the rest": 13}, "states_at_the_fermi_level_per_eV_per_atom_of_its_element": {"W 5d": 0.42, "Mo 4d": 0.48}}, "structure": {"cell": {"a": 4.463, "b": 9.471, "c": 4.466}, "sites": [["W", "4c", 0, 0.0836, 0.25], ["Mo", "4c", 0, 0.4168, 0.25], ["Mo", "4c", 0, 0.7503, 0.25]], "relaxed_in": "r²SCAN", "starting_structure": "a calculated one from the Alexandria database"}, "ground_state": {"method": "r²SCAN", "program": "our DFT code", "energy_above_hull_meV_per_atom": 9, "magnetic_order": "none"}, "notes_on_the_results": {"notes": ["Within 1.5 eV of the Fermi level the density of states, per eV and atom and averaged over about 0.1 eV, is highest (1.25) at the upper end of that range. Within 1.5 eV of the Fermi level it is lowest (0.42) at −0.30 eV."]}, "run_times": {"this_property": ["Our DFT code, r²SCAN single point with density of states (6 atoms, 648 k-points, 3,840-point k-mesh for the density of states): 21 s on 16 vCPUs (Intel Xeon)."]}}